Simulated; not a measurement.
{"formula": "CaMg7Al5", "space_group": "Imm2", "property": "relaxed structure and formation energy", "method": {"name": "r²SCAN", "program": "dft", "known_error": "On alloys and other crystals with few anions or none in our tests, it missed measured formation enthalpies by 0.05 eV per atom and volumes by 1.5% on average. Its competing phases and elements may have used any of our builds. Put on one zero, their energies agreed within 0.13 meV per atom in nine of ten, but about one magnetic run in fifty ended in another state."}, "notes": ["A learned potential took the relaxation's first steps, and DFT finished it. No distortion of lower symmetry was looked for, except any that an order of spins or orbitals brings, so the crystal may be unstable against one.", "The hull is built from a list of measured and predicted phases of these elements, in the same method. Most of those were relaxed by a learned potential and then loosely by DFT, which in a few left the potential's cell as it was.", "The states at the Fermi level are averaged over about 0.1 eV.", "A label such as Mg1 counts that element's sites, in the structure's order.", "The formation energy is relative to fcc Ca, hcp Mg and fcc Al.", "Our list of phases has no other structure of this formula, so none was compared."], "values": {"formation_energy_eV_per_atom": -0.07, "energy_above_hull_meV_per_atom": 24, "cohesive_energy_eV_per_atom": 2.53, "band_gap_eV": 0.0, "states_at_fermi_level_per_eV_per_atom": 0.37, "unenhanced_sommerfeld_coefficient_mJ_per_K2_per_mol_of_atoms": 0.88, "density_g_per_cm3": 2.11, "volume_Å3_per_atom": 20.93, "magnetic_order": "none", "dimensions_of_bonding": 3, "is_polar": true, "nearest_neighbours_Å": {"Al–Al": 2.78, "Mg–Al": 2.86, "Mg–Mg": 2.94, "Ca–Mg": 3.43}, "neighbours": {"Ca": "10 Mg at 3.43 to 3.60 Å and 10 Al (2 at 3.50, 4 at 3.67 and 4 at 3.86 Å)", "Mg1": "7 Mg (1 at 2.95, 2 at 3.23 and 4 at 3.46 Å), 6 Al (4 at 2.97 and 2 at 3.07 Å) and 1 Ca at 3.43 Å", "Mg2": "9 Mg at 2.95 to 3.49 Å, 4 Al at 3.04 Å and 1 Ca at 3.57 Å", "Mg3": "4 Al at 2.88 Å, 6 Mg (2 at 3.01, 2 at 3.06 and 2 at 3.15 Å) and 2 Ca at 3.60 Å [distorted icosahedron]", "Mg4": "5 Al (2 at 2.86, 2 at 2.90 and 1 at 3.00 Å), 5 Mg (1 at 3.01, 2 at 3.12 and 2 at 3.23 Å) and 2 Ca at 3.45 Å [distorted icosahedron]", "Mg5": "8 Mg at 2.94 to 3.49 Å, 5 Al (2 at 2.99, 2 at 3.04 and 1 at 3.12 Å) and 1 Ca at 3.45 Å", "Al1": "4 Al at 2.80 Å, 6 Mg (2 at 3.00, 2 at 3.07 and 2 at 3.12 Å) and 2 Ca at 3.50 Å [distorted icosahedron]", "Al2": "3 Al (1 at 2.78, 1 at 2.79 and 1 at 2.80 Å), 7 Mg at 2.86 to 3.04 Å and 2 Ca at 3.67 and 3.86 Å [icosahedron]"}, "lowest_mixture_of_other_formulas": [{"formula": "Mg3Al2", "space_group": "P4_132", "share_of_atoms": 0.577, "formation_energy_eV_per_atom": -0.018, "structure_is_from": "OQMD"}, {"formula": "CaAl2", "space_group": "Fd-3m", "share_of_atoms": 0.231, "formation_energy_eV_per_atom": -0.363, "structure_is_from": "the Materials Project"}, {"formula": "Mg", "share_of_atoms": 0.192}], "energy_above_that_mixture_meV_per_atom": 24}, "structure": {"cell": {"a": 5.561, "b": 9.833, "c": 9.951}, "sites": [["Ca", "2a", 0, 0, 0], ["Mg", "2a", 0, 0, 0.3446], ["Mg", "2a", 0, 0, 0.641], ["Mg", "2b", 0, 0.5, 0.2697], ["Mg", "4d", 0, 0.2922, 0.4918], ["Mg", "4d", 0, 0.3507, 0.9898], ["Al", "2b", 0, 0.5, 0.7129], ["Al", "8e", 0.2496, 0.2448, 0.2407]], "relaxed_in": "r²SCAN", "before_relaxation": {"source": "a calculated one from the Alexandria database", "space_group": "Imm2", "cell": {"a": 5.58, "b": 9.916, "c": 10.019}, "sites": [["Ca", "2a", 0, 0, 0], ["Mg", "2a", 0, 0, 0.3446], ["Mg", "2a", 0, 0, 0.6409], ["Mg", "2b", 0, 0.5, 0.2692], ["Mg", "4d", 0, 0.2939, 0.4913], ["Mg", "4d", 0, 0.3506, 0.9891], ["Al", "2b", 0, 0.5, 0.7112], ["Al", "8e", 0.2497, 0.2455, 0.2404]]}}, "notes_on_the_results": {"notes": ["The relaxed crystal is itself among the listed phases, one from Alexandria.", "No moments survive from a start with parallel spins."]}, "run_times": {"relaxation_and_ground_state": ["The learned potential PET-MAD, first guess at the structure, which DFT may not use (13 atoms): 13 s on 4 vCPUs (Intel Xeon).", "r²SCAN single point, 2 runs (13 atoms): 13 s (144 k-points, light settings) and 21 s (32 k-points, spin-polarised) on 4 vCPUs.", "r²SCAN single point, 2 runs (13 atoms): 9 s (320 k-points) and 11 s (144 k-points, spin-polarised, light settings) on 16 vCPUs (AMD EPYC).", "r²SCAN relaxation (13 atoms, 160 k-points, 4 steps): 13 s on 16 vCPUs (AMD EPYC).", "r²SCAN single point with band energies (13 atoms, 160 k-points, bands at 136 k-points): 22 s on 16 vCPUs (AMD EPYC).", "Together these used 18 vCPU-minutes."]}}